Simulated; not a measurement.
{"formula": "TlDyCdCl6", "space_group": "P-31c", "property": "band gap", "method": {"name": "HSE06, without phonons or spin–orbit coupling, but for the values that name the coupling", "program": "our DFT code"}, "notes": ["Real 4f levels can lie within the gap, and absorb light below it.", "In our tests on five halides of Tl or Pb, HSE06's gap with the coupling was 0.4 to 1.0 eV narrower than the measured one.", "The remaining notes are on the crystal's structure and ground state.", "Dy is calculated as trivalent, with its 4f electrons held in the core, so their moment and levels are left out. Its PAW file is pslibrary's, regenerated with an added f projector that was set by agreement with VASP.", "The ground state's values with spin–orbit coupling are our DFT code's without it, plus the changes that VASP finds in r²SCAN, since our DFT code can't add it with our PAW files that hold 4f electrons in the core."], "structure": {"cell": {"a": 6.866, "c": 13.315}, "sites": [["Tl", "2b", 0, 0, 0], ["Dy", "2c", "1/3", "2/3", 0.25], ["Cd", "2d", "2/3", "1/3", 0.25], ["Cl", "12i", -0.0008, 0.3762, 0.136]], "relaxed_in": "r²SCAN+rVV10", "starting_structure": "a calculated one from the Alexandria database"}, "values": {"band_gap_eV": 4.67, "gap_type": "direct", "valence_top_at": "Γ", "conduction_bottom_at": "Γ", "least_direct_gap_eV": 4.67, "band_gap_with_spin_orbit_eV": 4.62, "least_direct_gap_with_spin_orbit_eV": 4.62}, "ground_state": {"method": "r²SCAN+rVV10", "program": "our DFT code", "energy_above_hull_meV_per_atom": 39, "band_gap_eV": 4.01, "band_gap_with_spin_orbit_eV": 3.96, "magnetic_order_without_4f_moments": "none"}, "notes_on_the_results": {"notes": ["The gap with spin–orbit coupling is HSE06's, less the 0.05 eV that the coupling takes from the gap in VASP's r²SCAN on this structure. That is only an estimate. The least direct gap with it is estimated in the same way. The coupling can't be added in our DFT code, since our PAW files with 4f electrons in the core are only scalar-relativistic."], "on_the_method": {"known_error": "In our tests on ten ionic halides to which it gave 4 to 6 eV, HSE06 was 1.1 to 2.6 eV narrower than the measured band gap."}}, "run_times": {"this_property": ["Our DFT code, HSE06 single point with band energies (18 atoms, 12 k-points, bands at 4 k-points): 2.2 min on 16 vCPUs (Intel Xeon)."]}}